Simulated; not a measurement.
{"series": "On ScF₃(100) at its sixfold site, a reagent hands one CH₃ to one Sc atom, and leaves with one of the surface's halogen atoms", "what_changes": "the reagent", "about": "These values are gathered from the members' own records, and the series may have further members that aren't given here. A pair of members is compared in the methods that have both. The methods disagree on it if two put it in opposite orders, each by more than any stated margin, and it's otherwise too close to tell if one is within that margin. Signs are counted likewise. A percentage is null where the mean size is within the margin. Agreement between methods doesn't show that they're right.", "quantities": [{"quantity": "the barrier from the lowest earlier minimum on the surface to the saddle, in eV", "methods_and_checks": ["A model of a step in thermal atomic layer etching. Materials and reagents are varied systematically, so this pair needn't be a known or workable etch. A star marks what is bound to the surface. Each gas is the one written molecule, though some would condense or form dimers, as those of Al and Ga do strongly. Plane-wave PAW DFT on slabs in the DFT code, with no zero-point terms. A learned potential proposed the structures, r²SCAN+rVV10 converged them, and any other method is a single point on those. This sort missed our check against the temperatures at which chlorosilanes begin to exchange Cl for F on fluoride powders, which tests only an order. Over 14 cases, the path's highest point over the free reagent in r²SCAN+rVV10 put 16 of 22 like pairs (73%) in the measured order, where the mark was 75% and chance gives 50%. No other reagent or sort of surface was tested. Si(CH₃)₄, which doesn't react, lay above SiCl₄ on 5 of the 5 fluorides that have both values, where the mark was 5 of 6. No single step's measured barrier was found. RPBE has no dispersion term, so can put a state that dispersion binds, as it does a large adsorbed molecule, far too high. The methods' agreement is therefore also counted without it. A search with twice the effort and another seed led DFT to a highest saddle or a product over 0.1 eV lower in 8 of 28 repeated cases (by up to 1.19 eV), and to another sort of outcome in 3. On bare oxides alone, it found a lower one in 4 of 7. "], "members": [{"member": "Al(CH₃)₃", "note": "F* + Al(CH₃)₃ → CH₃* + AlF(CH₃)₂. Al goes to a terminal F of the same Sc atom. The path starts after a move of one of the surface's F, whose barrier is unknown. In r²SCAN+rVV10 this path's own products lie 2.0 eV above the saddle. No path was converged up to one of its minima, so a higher saddle may lie there. Its own record lists a doubt.", "r²SCAN+rVV10": 0.52, "HSE06-D3(BJ)": 0.6, "rev-vdW-DF2": 0.56, "RPBE": 0.7, "ωB97M-V": 0.53}, {"member": "AlCl(CH₃)₂", "note": "F* + AlCl(CH₃)₂ → CH₃* + AlFCl(CH₃). Al goes to a terminal F of the same Sc atom. The Al–F bond is already made at the path's start, and its forming may have a barrier. In r²SCAN+rVV10 this path's own products lie 2.4 eV above the saddle. Its own record lists a doubt.", "r²SCAN+rVV10": 0.65, "HSE06-D3(BJ)": 0.7, "rev-vdW-DF2": 0.62, "RPBE": 0.59, "ωB97M-V": 0.65}, {"member": "Si(CH₃)₄", "note": "F* + Si(CH₃)₄ → CH₃* + SiF(CH₃)₃. Si goes to a terminal F of the same Sc atom. In r²SCAN+rVV10 this path's own products lie 0.2 eV above the saddle.", "r²SCAN+rVV10": 1.85, "HSE06-D3(BJ)": 1.99, "rev-vdW-DF2": 1.93, "RPBE": 2.4, "ωB97M-V": 1.85}], "agreement": {"margin": 0.03, "all methods but RPBE": {"on_each_member's_sign": {"agree": 3, "disagree": 0}, "on_each_pair's_order": {"agree": 3, "disagree": 0}}, "all methods": {"on_each_member's_sign": {"agree": 3, "disagree": 0}, "on_each_pair's_order": {"agree": 2, "disagree": 1}}, "HSE06-D3(BJ) against r²SCAN+rVV10": {"on_each_member's_sign": {"agree": 3, "disagree": 0}, "on_each_pair's_order": {"agree": 3, "disagree": 0}, "mean_difference": 0.09, "mean_absolute_difference_as_percent_of_the_mean_size": 8.9, "mean_absolute_difference_in_changes_between_members_as_percent_of_their_mean_size": 6.8}, "rev-vdW-DF2 against r²SCAN+rVV10": {"on_each_member's_sign": {"agree": 3, "disagree": 0}, "on_each_pair's_order": {"agree": 3, "disagree": 0}, "mean_difference": 0.03, "mean_absolute_difference_as_percent_of_the_mean_size": 5.0, "mean_absolute_difference_in_changes_between_members_as_percent_of_their_mean_size": 8.3}, "ωB97M-V against r²SCAN+rVV10": {"on_each_member's_sign": {"agree": 3, "disagree": 0}, "on_each_pair's_order": {"agree": 3, "disagree": 0}, "mean_difference": 0.00333, "mean_absolute_difference_as_percent_of_the_mean_size": 0.3, "mean_absolute_difference_in_changes_between_members_as_percent_of_their_mean_size": 0.8}, "RPBE against r²SCAN+rVV10": {"on_each_member's_sign": {"agree": 3, "disagree": 0}, "on_each_pair's_order": {"agree": 2, "disagree": 1}, "mean_difference": 0.223, "mean_absolute_difference_as_percent_of_the_mean_size": 26.2, "mean_absolute_difference_in_changes_between_members_as_percent_of_their_mean_size": 45.9}}}, {"quantity": "the largest rise on the whole way from the reactants to the products, any desorption included, in eV", "methods_and_checks": ["A model of a step in thermal atomic layer etching. Materials and reagents are varied systematically, so this pair needn't be a known or workable etch. A star marks what is bound to the surface. Each gas is the one written molecule, though some would condense or form dimers, as those of Al and Ga do strongly. Plane-wave PAW DFT on slabs in the DFT code, with no zero-point terms. A learned potential proposed the structures, r²SCAN+rVV10 converged them, and any other method is a single point on those. This sort missed our check against the temperatures at which chlorosilanes begin to exchange Cl for F on fluoride powders, which tests only an order. Over 14 cases, the path's highest point over the free reagent in r²SCAN+rVV10 put 16 of 22 like pairs (73%) in the measured order, where the mark was 75% and chance gives 50%. No other reagent or sort of surface was tested. Si(CH₃)₄, which doesn't react, lay above SiCl₄ on 5 of the 5 fluorides that have both values, where the mark was 5 of 6. No single step's measured barrier was found. RPBE has no dispersion term, so can put a state that dispersion binds, as it does a large adsorbed molecule, far too high. The methods' agreement is therefore also counted without it. A search with twice the effort and another seed led DFT to a highest saddle or a product over 0.1 eV lower in 8 of 28 repeated cases (by up to 1.19 eV), and to another sort of outcome in 3. On bare oxides alone, it found a lower one in 4 of 7. "], "members": [{"member": "Al(CH₃)₃", "note": "F* + Al(CH₃)₃ → CH₃* + AlF(CH₃)₂. Al goes to a terminal F of the same Sc atom. The path starts after a move of one of the surface's F, whose barrier is unknown. In r²SCAN+rVV10 this path's own products lie 2.0 eV above the saddle. No path was converged up to one of its minima, so a higher saddle may lie there. Its own record lists a doubt.", "r²SCAN+rVV10": 2.5, "HSE06-D3(BJ)": 2.36, "rev-vdW-DF2": 2.06, "RPBE": 1.1, "ωB97M-V": 2.49}, {"member": "AlCl(CH₃)₂", "note": "F* + AlCl(CH₃)₂ → CH₃* + AlFCl(CH₃). Al goes to a terminal F of the same Sc atom. The Al–F bond is already made at the path's start, and its forming may have a barrier. In r²SCAN+rVV10 this path's own products lie 2.4 eV above the saddle. In r²SCAN+rVV10 it is the leaving molecule's desorption (with any later settling of the surface), after the exchange, from the most strongly bound state that a separate search found, into which no path was calculated. Along the path alone it's 3.09 eV. Its own record lists a doubt.", "r²SCAN+rVV10": 3.38, "HSE06-D3(BJ)": 3.14, "rev-vdW-DF2": 2.8, "RPBE": 1.65, "ωB97M-V": 3.38}, {"member": "Si(CH₃)₄", "note": "F* + Si(CH₃)₄ → CH₃* + SiF(CH₃)₃. Si goes to a terminal F of the same Sc atom. In r²SCAN+rVV10 this path's own products lie 0.2 eV above the saddle. It runs up to products 0.2 eV above their lowest form.", "r²SCAN+rVV10": 2.04, "HSE06-D3(BJ)": 2.19, "rev-vdW-DF2": 1.95, "RPBE": 2.4, "ωB97M-V": 2.01}], "agreement": {"margin": 0.03, "all methods but RPBE": {"on_each_member's_sign": {"agree": 3, "disagree": 0}, "on_each_pair's_order": {"agree": 3, "disagree": 0}}, "all methods": {"on_each_member's_sign": {"agree": 3, "disagree": 0}, "on_each_pair's_order": {"agree": 1, "disagree": 2}}, "HSE06-D3(BJ) against r²SCAN+rVV10": {"on_each_member's_sign": {"agree": 3, "disagree": 0}, "on_each_pair's_order": {"agree": 3, "disagree": 0}, "mean_difference": -0.0767, "mean_absolute_difference_as_percent_of_the_mean_size": 6.7, "mean_absolute_difference_in_changes_between_members_as_percent_of_their_mean_size": 29.1}, "rev-vdW-DF2 against r²SCAN+rVV10": {"on_each_member's_sign": {"agree": 3, "disagree": 0}, "on_each_pair's_order": {"agree": 3, "disagree": 0}, "mean_difference": -0.37, "mean_absolute_difference_as_percent_of_the_mean_size": 14.0, "mean_absolute_difference_in_changes_between_members_as_percent_of_their_mean_size": 36.6}, "ωB97M-V against r²SCAN+rVV10": {"on_each_member's_sign": {"agree": 3, "disagree": 0}, "on_each_pair's_order": {"agree": 3, "disagree": 0}, "mean_difference": -0.0133, "mean_absolute_difference_as_percent_of_the_mean_size": 0.5, "mean_absolute_difference_in_changes_between_members_as_percent_of_their_mean_size": 2.2}, "RPBE against r²SCAN+rVV10": {"on_each_member's_sign": {"agree": 3, "disagree": 0}, "on_each_pair's_order": {"agree": 1, "disagree": 2}, "mean_difference": -0.923, "mean_absolute_difference_as_percent_of_the_mean_size": 44.1, "mean_absolute_difference_in_changes_between_members_as_percent_of_their_mean_size": 156.0}}}, {"quantity": "the saddle's energy from the gas, in eV", "methods_and_checks": ["A model of a step in thermal atomic layer etching. Materials and reagents are varied systematically, so this pair needn't be a known or workable etch. A star marks what is bound to the surface. Each gas is the one written molecule, though some would condense or form dimers, as those of Al and Ga do strongly. Plane-wave PAW DFT on slabs in the DFT code, with no zero-point terms. A learned potential proposed the structures, r²SCAN+rVV10 converged them, and any other method is a single point on those. This sort missed our check against the temperatures at which chlorosilanes begin to exchange Cl for F on fluoride powders, which tests only an order. Over 14 cases, the path's highest point over the free reagent in r²SCAN+rVV10 put 16 of 22 like pairs (73%) in the measured order, where the mark was 75% and chance gives 50%. No other reagent or sort of surface was tested. Si(CH₃)₄, which doesn't react, lay above SiCl₄ on 5 of the 5 fluorides that have both values, where the mark was 5 of 6. No single step's measured barrier was found. RPBE has no dispersion term, so can put a state that dispersion binds, as it does a large adsorbed molecule, far too high. The methods' agreement is therefore also counted without it. A search with twice the effort and another seed led DFT to a highest saddle or a product over 0.1 eV lower in 8 of 28 repeated cases (by up to 1.19 eV), and to another sort of outcome in 3. On bare oxides alone, it found a lower one in 4 of 7. "], "members": [{"member": "Al(CH₃)₃", "note": "F* + Al(CH₃)₃ → CH₃* + AlF(CH₃)₂. Al goes to a terminal F of the same Sc atom. The path starts after a move of one of the surface's F, whose barrier is unknown. In r²SCAN+rVV10 this path's own products lie 2.0 eV above the saddle. No path was converged up to one of its minima, so a higher saddle may lie there. Its own record lists a doubt.", "r²SCAN+rVV10": -1.45, "HSE06-D3(BJ)": -1.2, "rev-vdW-DF2": -0.96, "RPBE": 0.29, "ωB97M-V": -1.38}, {"member": "AlCl(CH₃)₂", "note": "F* + AlCl(CH₃)₂ → CH₃* + AlFCl(CH₃). Al goes to a terminal F of the same Sc atom. The Al–F bond is already made at the path's start, and its forming may have a barrier. In r²SCAN+rVV10 this path's own products lie 2.4 eV above the saddle. Its own record lists a doubt.", "r²SCAN+rVV10": -1.7, "HSE06-D3(BJ)": -1.53, "rev-vdW-DF2": -1.3, "RPBE": -0.29, "ωB97M-V": -1.67}, {"member": "Si(CH₃)₄", "note": "F* + Si(CH₃)₄ → CH₃* + SiF(CH₃)₃. Si goes to a terminal F of the same Sc atom. In r²SCAN+rVV10 this path's own products lie 0.2 eV above the saddle.", "r²SCAN+rVV10": 0.99, "HSE06-D3(BJ)": 1.11, "rev-vdW-DF2": 1.22, "RPBE": 2.3, "ωB97M-V": 0.99}], "agreement": {"margin": 0.03, "all methods but RPBE": {"on_each_member's_sign": {"agree": 3, "disagree": 0}, "on_each_pair's_order": {"agree": 3, "disagree": 0}}, "all methods": {"on_each_member's_sign": {"agree": 2, "disagree": 1}, "on_each_pair's_order": {"agree": 3, "disagree": 0}}, "HSE06-D3(BJ) against r²SCAN+rVV10": {"on_each_member's_sign": {"agree": 3, "disagree": 0}, "on_each_pair's_order": {"agree": 3, "disagree": 0}, "mean_difference": 0.18, "mean_absolute_difference_as_percent_of_the_mean_size": 13.0, "mean_absolute_difference_in_changes_between_members_as_percent_of_their_mean_size": 4.8}, "rev-vdW-DF2 against r²SCAN+rVV10": {"on_each_member's_sign": {"agree": 3, "disagree": 0}, "on_each_pair's_order": {"agree": 3, "disagree": 0}, "mean_difference": 0.373, "mean_absolute_difference_as_percent_of_the_mean_size": 27.1, "mean_absolute_difference_in_changes_between_members_as_percent_of_their_mean_size": 9.7}, "ωB97M-V against r²SCAN+rVV10": {"on_each_member's_sign": {"agree": 3, "disagree": 0}, "on_each_pair's_order": {"agree": 3, "disagree": 0}, "mean_difference": 0.0333, "mean_absolute_difference_as_percent_of_the_mean_size": 2.4, "mean_absolute_difference_in_changes_between_members_as_percent_of_their_mean_size": 2.6}, "RPBE against r²SCAN+rVV10": {"on_each_member's_sign": {"agree": 2, "disagree": 1}, "on_each_pair's_order": {"agree": 3, "disagree": 0}, "mean_difference": 1.49, "mean_absolute_difference_as_percent_of_the_mean_size": 107.7, "mean_absolute_difference_in_changes_between_members_as_percent_of_their_mean_size": 16.0}}}, {"quantity": "the adsorption energy, in eV", "methods_and_checks": ["A model of a step in thermal atomic layer etching. Materials and reagents are varied systematically, so this pair needn't be a known or workable etch. A star marks what is bound to the surface. Each gas is the one written molecule, though some would condense or form dimers, as those of Al and Ga do strongly. Plane-wave PAW DFT on slabs in the DFT code, with no zero-point terms. A learned potential proposed the structures, r²SCAN+rVV10 converged them, and any other method is a single point on those. This sort missed our check against the temperatures at which chlorosilanes begin to exchange Cl for F on fluoride powders, which tests only an order. Over 14 cases, the path's highest point over the free reagent in r²SCAN+rVV10 put 16 of 22 like pairs (73%) in the measured order, where the mark was 75% and chance gives 50%. No other reagent or sort of surface was tested. Si(CH₃)₄, which doesn't react, lay above SiCl₄ on 5 of the 5 fluorides that have both values, where the mark was 5 of 6. No single step's measured barrier was found. RPBE has no dispersion term, so can put a state that dispersion binds, as it does a large adsorbed molecule, far too high. The methods' agreement is therefore also counted without it. A search with twice the effort and another seed led DFT to a highest saddle or a product over 0.1 eV lower in 8 of 28 repeated cases (by up to 1.19 eV), and to another sort of outcome in 3. On bare oxides alone, it found a lower one in 4 of 7. "], "members": [{"member": "Al(CH₃)₃", "note": "F* + Al(CH₃)₃ → CH₃* + AlF(CH₃)₂. The gas is bound as an adduct, by its Al to the surface's F. Its own record lists a doubt.", "r²SCAN+rVV10": -1.97, "HSE06-D3(BJ)": -1.8, "rev-vdW-DF2": -1.52, "RPBE": -0.41, "ωB97M-V": -1.9}, {"member": "AlCl(CH₃)₂", "note": "F* + AlCl(CH₃)₂ → CH₃* + AlFCl(CH₃). The gas is bound as an adduct, by its Al to the surface's F. A ligand has all but passed to the surface. Its own record lists a doubt.", "r²SCAN+rVV10": -2.39, "HSE06-D3(BJ)": -2.16, "rev-vdW-DF2": -1.84, "RPBE": -0.57, "ωB97M-V": -2.36}, {"member": "Si(CH₃)₄", "note": "F* + Si(CH₃)₄ → CH₃* + SiF(CH₃)₃.", "r²SCAN+rVV10": -0.87, "HSE06-D3(BJ)": -0.89, "rev-vdW-DF2": -0.71, "RPBE": -0.09, "ωB97M-V": -0.86}], "agreement": {"margin": 0.03, "all methods but RPBE": {"on_each_member's_sign": {"agree": 3, "disagree": 0}, "on_each_pair's_order": {"agree": 3, "disagree": 0}}, "all methods": {"on_each_member's_sign": {"agree": 3, "disagree": 0}, "on_each_pair's_order": {"agree": 3, "disagree": 0}}, "HSE06-D3(BJ) against r²SCAN+rVV10": {"on_each_member's_sign": {"agree": 3, "disagree": 0}, "on_each_pair's_order": {"agree": 3, "disagree": 0}, "mean_difference": 0.127, "mean_absolute_difference_as_percent_of_the_mean_size": 8.0, "mean_absolute_difference_in_changes_between_members_as_percent_of_their_mean_size": 16.4}, "rev-vdW-DF2 against r²SCAN+rVV10": {"on_each_member's_sign": {"agree": 3, "disagree": 0}, "on_each_pair's_order": {"agree": 3, "disagree": 0}, "mean_difference": 0.387, "mean_absolute_difference_as_percent_of_the_mean_size": 22.2, "mean_absolute_difference_in_changes_between_members_as_percent_of_their_mean_size": 25.7}, "ωB97M-V against r²SCAN+rVV10": {"on_each_member's_sign": {"agree": 3, "disagree": 0}, "on_each_pair's_order": {"agree": 3, "disagree": 0}, "mean_difference": 0.0367, "mean_absolute_difference_as_percent_of_the_mean_size": 2.1, "mean_absolute_difference_in_changes_between_members_as_percent_of_their_mean_size": 3.9}, "RPBE against r²SCAN+rVV10": {"on_each_member's_sign": {"agree": 3, "disagree": 0}, "on_each_pair's_order": {"agree": 3, "disagree": 0}, "mean_difference": 1.39, "mean_absolute_difference_as_percent_of_the_mean_size": 79.5, "mean_absolute_difference_in_changes_between_members_as_percent_of_their_mean_size": 68.4}}}, {"quantity": "the reaction energy, in eV", "methods_and_checks": ["A model of a step in thermal atomic layer etching. Materials and reagents are varied systematically, so this pair needn't be a known or workable etch. A star marks what is bound to the surface. Each gas is the one written molecule, though some would condense or form dimers, as those of Al and Ga do strongly. Plane-wave PAW DFT on slabs in the DFT code, with no zero-point terms. A learned potential proposed the structures, r²SCAN+rVV10 converged them, and any other method is a single point on those. This sort missed our check against the temperatures at which chlorosilanes begin to exchange Cl for F on fluoride powders, which tests only an order. Over 14 cases, the path's highest point over the free reagent in r²SCAN+rVV10 put 16 of 22 like pairs (73%) in the measured order, where the mark was 75% and chance gives 50%. No other reagent or sort of surface was tested. Si(CH₃)₄, which doesn't react, lay above SiCl₄ on 5 of the 5 fluorides that have both values, where the mark was 5 of 6. No single step's measured barrier was found. RPBE has no dispersion term, so can put a state that dispersion binds, as it does a large adsorbed molecule, far too high. The methods' agreement is therefore also counted without it. A search with twice the effort and another seed led DFT to a highest saddle or a product over 0.1 eV lower in 8 of 28 repeated cases (by up to 1.19 eV), and to another sort of outcome in 3. On bare oxides alone, it found a lower one in 4 of 7. "], "members": [{"member": "Al(CH₃)₃", "note": "F* + Al(CH₃)₃ → CH₃* + AlF(CH₃)₂. Its own record lists a doubt.", "r²SCAN+rVV10": 0.53, "HSE06-D3(BJ)": 0.5, "rev-vdW-DF2": 0.53, "RPBE": 0.56, "ωB97M-V": 0.49}, {"member": "AlCl(CH₃)₂", "note": "F* + AlCl(CH₃)₂ → CH₃* + AlFCl(CH₃). Its own record lists a doubt.", "r²SCAN+rVV10": 0.7, "HSE06-D3(BJ)": 0.67, "rev-vdW-DF2": 0.7, "RPBE": 0.73, "ωB97M-V": 0.66}, {"member": "Si(CH₃)₄", "note": "F* + Si(CH₃)₄ → CH₃* + SiF(CH₃)₃. The surface after is in the lowest form that was found with the ligand on that atom, and not the path's own.", "r²SCAN+rVV10": 1.01, "rev-vdW-DF2": 1.04, "RPBE": 1.04, "HSE06-D3(BJ)": 0.99, "ωB97M-V": 0.97}], "agreement": {"margin": 0.03, "all methods but RPBE": {"on_each_member's_sign": {"agree": 3, "disagree": 0}, "on_each_pair's_order": {"agree": 3, "disagree": 0}}, "all methods": {"on_each_member's_sign": {"agree": 3, "disagree": 0}, "on_each_pair's_order": {"agree": 3, "disagree": 0}}, "HSE06-D3(BJ) against r²SCAN+rVV10": {"on_each_member's_sign": {"agree": 3, "disagree": 0}, "on_each_pair's_order": {"agree": 3, "disagree": 0}, "mean_difference": -0.0267, "mean_absolute_difference_as_percent_of_the_mean_size": 3.6, "mean_absolute_difference_in_changes_between_members_as_percent_of_their_mean_size": 2.1}, "rev-vdW-DF2 against r²SCAN+rVV10": {"on_each_member's_sign": {"agree": 3, "disagree": 0}, "on_each_pair's_order": {"agree": 3, "disagree": 0}, "mean_difference": 0.01, "mean_absolute_difference_as_percent_of_the_mean_size": 1.3, "mean_absolute_difference_in_changes_between_members_as_percent_of_their_mean_size": 6.3}, "ωB97M-V against r²SCAN+rVV10": {"on_each_member's_sign": {"agree": 3, "disagree": 0}, "on_each_pair's_order": {"agree": 3, "disagree": 0}, "mean_difference": -0.04, "mean_absolute_difference_as_percent_of_the_mean_size": 5.4, "mean_absolute_difference_in_changes_between_members_as_percent_of_their_mean_size": 0.0}, "RPBE against r²SCAN+rVV10": {"on_each_member's_sign": {"agree": 3, "disagree": 0}, "on_each_pair's_order": {"agree": 3, "disagree": 0}, "mean_difference": 0.03, "mean_absolute_difference_as_percent_of_the_mean_size": 4.0, "mean_absolute_difference_in_changes_between_members_as_percent_of_their_mean_size": 0.0}}}]}